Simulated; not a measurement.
{"material": "amorphous In₄₆Sn₂₇Ga₁₄Zn₁₃ oxide", "family": "amorphous oxide semiconductors", "design": {"base": "In", "second": "Sn", "second_percent": 27, "third": "Zn", "third_percent": 13, "fourth": "Ga", "fourth_percent": 14}, "nominal_atomic_percent": {"Ga": 5.45, "In": 17.9, "O": 61.09, "Sn": 10.51, "Zn": 5.06}, "method": "One cell of this glass, which learned potentials quenched from the melt and DFT then relaxed. One cell's values scatter about the glass's. Springs kept the hot anions from pairing. So fast a quench leaves more disorder than a real glass has, and the composition may really crystallise or unmix. VASP then calculated the cells in r²SCAN+rVV10 at one k-point, without spin. A cell counts as relaxed if no force is over 0.15 eV/Å. A learned potential proposes how the ions follow a strain or a field, and directions in which it slides are pinned. That can leave one cell's modulus a fifth too high. The moduli are Voigt's averages, an upper bound. Neighbours are counted within 1.32 times the cation's usual distance to its three nearest anions, and their means are over the cations. The mean bond length averages each kind of bond's median. The formation energy is from the elements' crystals and molecules, whose runs had their own cutoff and k-meshes, with no correction. The electrons' responses are plain r²SCAN's. ε∞ is from our DFT code, by perturbation theory on a 3×3×3 mesh, with the cells as VASP had relaxed them. The ions' part of κ is VASP's, with Born charges from a finite field at one k-point. The spectrum is VASP's, of independent electrons on a 3×3×3 mesh, with the empty bands raised by HSE06's shift. Tauc's line is fitted where α is 30,000 to 200,000 per cm, and no gap is given where it ends well below the cells' lowest transitions. The index is at 633 nm, from our DFT code's ε∞, with that spectrum's dispersion.", "check_against_measurements": {"summary": "Against measurements on dense films and bulk glasses of oxides and oxynitrides, this method's mean error, and its root-mean-square error in a change, were: density 1% low and 5% (45 cases); Young's modulus 18% low and 21% (29 cases); index 1% high and 3% (34 cases); dielectric constant κ 3% low and 37% (76 cases); Tauc gap 13% low and 23% (31 cases, and 1 with no value). Over amorphous materials of all sorts, they were 1% high and 2% for 50 bond lengths, and 1% high and 13% for 53 coordination numbers. No formation energy or thermal conductivity was compared. Those cases had ε∞ from VASP's finite field at one k-point, so the index and κ with our DFT code's ε∞ haven't been compared with measurements.", "properties": {"density": {"bar": "met", "least_change_taken_as_resolved": "12%"}, "Young's modulus": {"bar": "missed, with an error in a change of 21% (23% among films), against a bar of 11% and 64% for predicting no change", "least_change_taken_as_resolved": "26%"}, "refractive index": {"bar": "missed, with an error in a change of 4.1% among films, against a bar of 3.5% and 19% for predicting no change", "least_change_taken_as_resolved": "7%"}, "dielectric constant κ": {"bar": "missed, with an error in a change of 37% (45% among films), against a bar of 15% and 90% for predicting no change", "least_change_taken_as_resolved": "57%"}, "mean bond length": {"bar": "missed, with an error in a change of 2.7% among films, against a bar of 2% and 22% for predicting no change", "least_change_taken_as_resolved": "4%"}, "mean coordination number": {"bar": "missed, with an error in a change of 13% (15% among films), against a bar of 10% and 69% for predicting no change", "least_change_taken_as_resolved": "17%"}}}, "atoms_in_the_cell": {"Ga": 6, "In": 18, "O": 61, "Sn": 10, "Zn": 5}, "density_g_per_cm3": 6.43, "youngs_modulus_gpa": 102.994, "mean_coordination": 5.462, "mean_bond_length_angstrom": 2.092, "formation_energy_ev_per_atom": -1.779, "static_dielectric_constant": 13.7, "refractive_index": 2.125, "tauc_gap_ev": 2.234, "bulk_modulus_gpa": 105.892, "shear_modulus_gpa": 38.491, "electronic_dielectric_constant": 4.265, "hse06_gap_between_levels_at_gamma_ev": 2.106, "failures": [], "structure_from_the_learned_potential": {"cubic_cell_side_angstrom": 10.901, "positions_angstrom": {"Ga": [[8.397, 6.414, 2.215], [9.664, 8.117, 7.201], [0.25, 3.666, 9.046], [7.002, 5.458, 8.013], [4.898, 2.293, 4.84], [2.157, 4.232, 0.304]], "In": [[6.662, 9.212, 1.142], [3.695, 9.253, 10.36], [4.272, 0.742, 7.346], [7.252, 8.056, 4.597], [4.941, 7.014, 2.525], [7.309, 0.105, 5.953], [1.139, 7.032, 1.374], [9.995, 0.278, 4.133], [6.525, 9.019, 8.362], [8.15, 3.72, 0.014], [1.415, 10.268, 6.808], [5.866, 1.122, 10.825], [1.051, 7.027, 8.903], [7.542, 1.865, 2.733], [2.596, 5.453, 3.904], [8.847, 7.229, 10.089], [4.223, 6.444, 9.533], [9.159, 0.209, 9.009]], "O": [[2.447, 7.568, 10.535], [5.222, 5.75, 7.638], [6.2, 0.128, 7.738], [0.444, 8.677, 7.689], [8.407, 8.289, 1.925], [2.647, 0.049, 0.379], [9.302, 0.232, 2.155], [9.054, 3.088, 1.893], [9.07, 7.235, 5.673], [9.251, 4.347, 4.601], [4.188, 1.577, 3.028], [0.522, 8.879, 2.335], [1.718, 2.613, 9.771], [9.935, 2.895, 10.176], [10.854, 1.869, 5.329], [6.089, 3.15, 3.69], [3.367, 3.426, 4.826], [8.257, 5.746, 0.523], [7.771, 4.063, 7.031], [0.953, 5.119, 9.955], [2.876, 10.288, 3.157], [2.52, 1.117, 6.319], [10.654, 7.861, 0.001], [5.996, 8.373, 6.263], [1.146, 7.006, 4.841], [10.84, 3.64, 7.235], [9.894, 6.643, 8.371], [2.836, 10.517, 8.644], [4.88, 1.957, 9.15], [1.375, 4.963, 1.832], [6.329, 2.917, 0.983], [3.788, 4.665, 10.396], [6.369, 0.319, 1.845], [8.419, 9.447, 10.481], [6.937, 6.412, 3.312], [0.924, 4.383, 4.586], [0.186, 0.597, 8.176], [2.979, 9.029, 5.757], [2.676, 3.826, 7.403], [10.68, 0.103, 10.771], [7.209, 7.081, 8.858], [2.787, 7.406, 2.806], [8.41, 1.529, 7.27], [8.314, 1.609, 4.66], [5.632, 10.042, 10.326], [5.153, 7.676, 0.52], [5.727, 8.85, 3.156], [5.317, 0.496, 5.198], [4.117, 5.148, 2.417], [2.772, 6.611, 7.837], [10.111, 6.122, 2.788], [0.671, 1.853, 2.457], [6.804, 4.159, 9.365], [8.514, 9.531, 7.648], [4.138, 6.193, 5.145], [3.093, 2.777, 1.132], [8.319, 9.826, 4.662], [5.314, 2.705, 6.686], [4.557, 8.335, 8.561], [7.655, 1.536, 9.81], [0.465, 9.929, 4.972]], "Sn": [[9.244, 2.974, 6.037], [10.362, 5.977, 4.783], [4.108, 7.564, 6.621], [4.776, 3.361, 2.137], [1.454, 0.633, 9.722], [6.773, 2.5, 8.15], [9.906, 9.468, 1.119], [1.601, 2.922, 5.978], [2.448, 1.071, 2.147], [1.811, 8.785, 4.009]], "Zn": [[3.537, 3.327, 9.01], [4.818, 10.503, 3.535], [4.206, 4.576, 6.431], [10.22, 1.731, 0.988], [10.723, 3.842, 2.851]]}}, "structure_relaxed_by_dft": {"cubic_cell_side_angstrom": 10.871, "positions_angstrom": {"Ga": [[8.375, 6.374, 2.22], [9.635, 8.094, 7.19], [0.252, 3.675, 9.002], [6.994, 5.451, 7.959], [4.894, 2.28, 4.826], [2.164, 4.217, 0.298]], "In": [[6.645, 9.193, 1.136], [3.667, 9.234, 10.321], [4.259, 0.711, 7.302], [7.235, 8.022, 4.585], [4.928, 6.987, 2.527], [7.312, 0.072, 5.949], [1.133, 7.01, 1.375], [9.977, 0.274, 4.099], [6.518, 9.015, 8.373], [8.123, 3.687, 10.869], [1.393, 10.253, 6.797], [5.802, 1.131, 10.808], [1.06, 7.012, 8.892], [7.525, 1.862, 2.727], [2.586, 5.432, 3.891], [8.821, 7.189, 10.064], [4.274, 6.438, 9.538], [9.136, 0.237, 8.991]], "O": [[2.444, 7.545, 10.525], [5.205, 5.748, 7.608], [6.194, 0.146, 7.732], [0.439, 8.671, 7.709], [8.383, 8.253, 1.912], [2.642, 0.054, 0.387], [9.251, 0.237, 2.13], [9.036, 3.088, 1.878], [9.033, 7.207, 5.66], [9.206, 4.33, 4.567], [4.19, 1.562, 3.03], [0.509, 8.865, 2.34], [1.723, 2.629, 9.749], [9.902, 2.861, 10.113], [10.821, 1.851, 5.314], [6.087, 3.156, 3.686], [3.347, 3.411, 4.791], [8.245, 5.704, 0.522], [7.735, 4.054, 6.975], [0.94, 5.12, 9.946], [2.869, 10.251, 3.164], [2.509, 1.114, 6.286], [10.624, 7.838, 10.869], [5.993, 8.362, 6.252], [1.14, 6.986, 4.851], [10.796, 3.663, 7.191], [9.867, 6.596, 8.34], [2.824, 10.492, 8.618], [4.851, 1.945, 9.118], [1.373, 4.937, 1.832], [6.307, 2.929, 0.975], [3.799, 4.653, 10.367], [6.344, 0.321, 1.845], [8.381, 9.42, 10.436], [6.909, 6.364, 3.319], [0.917, 4.367, 4.57], [0.188, 0.635, 8.151], [2.972, 9.013, 5.758], [2.645, 3.827, 7.37], [10.666, 0.086, 10.738], [7.187, 7.068, 8.831], [2.776, 7.384, 2.801], [8.391, 1.532, 7.264], [8.283, 1.595, 4.654], [5.601, 10.018, 10.307], [5.167, 7.618, 0.507], [5.721, 8.816, 3.139], [5.318, 0.479, 5.199], [4.098, 5.134, 2.397], [2.774, 6.593, 7.833], [10.103, 6.116, 2.792], [0.66, 1.822, 2.462], [6.785, 4.157, 9.325], [8.495, 9.524, 7.621], [4.134, 6.19, 5.115], [3.096, 2.752, 1.128], [8.315, 9.783, 4.632], [5.285, 2.706, 6.671], [4.549, 8.335, 8.535], [7.616, 1.532, 9.81], [0.449, 9.89, 4.972]], "Sn": [[9.206, 2.963, 6.007], [10.334, 5.946, 4.793], [4.101, 7.546, 6.612], [4.766, 3.352, 2.141], [1.457, 0.655, 9.697], [6.74, 2.485, 8.129], [9.874, 9.442, 1.109], [1.586, 2.913, 5.947], [2.447, 1.058, 2.156], [1.8, 8.755, 4.011]], "Zn": [[3.541, 3.339, 8.962], [4.815, 10.461, 3.535], [4.201, 4.564, 6.403], [10.195, 1.726, 0.974], [10.679, 3.86, 2.814]]}}, "run_times": ["r²SCAN response to a field in our DFT code, 4 runs (98 to 103 atoms): 27 to 31 s each on one H100."]}